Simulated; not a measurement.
{"formula": "C28H26Cl6N4Pt", "space_group": "P-1", "property": "refractive index and optical absorption", "method": {"name": "r²SCAN+rVV10 by independent particles, moved to HSE06's gap, without excitons, local fields, phonons or spin–orbit coupling", "program": "dft", "known_error": "In our tests on three crystals of molecules or rare-gas atoms the refractive index was 6 to 9% too high, partly because their relaxed cells are denser than the measured ones."}, "notes": ["If p, d or f levels of Pt form a band edge, spin–orbit coupling mixes them, which can brighten a weak or forbidden transition, though not one that parity forbids, and can shrink the spread between polarisations.", "If this gap lies between the filled and the empty d levels of Pt, excitations within that shell can absorb light far below it.", "The onsets rest on HSE06's gap, which is too narrow in such crystals, and leave out excitons, which lower a real edge and so take back much of that error, or reverse it. In our two tests, that gap lay 0.3 and 0.4 eV above the measured edge of absorption.", "Coordinates of k are in the reciprocal axes of the conventional cell.", "The remaining notes are on the crystal's structure and ground state.", "In a crystal of molecules, the gap in r²SCAN+rVV10 was typically 35 to 45% narrower than by G₀W₀ in our tests."], "values": {"refractive_index_at_long_wavelengths": 1.92, "electronic_permittivity": 3.68, "refractive_index_at_589_nm": 2.01, "refractive_index_at_589_nm_by_polarisation": {"at 41° from a": 1.72, "nearly perpendicular to the ac plane": 2.07, "at 16° from c": 2.22}, "birefringence_at_long_wavelengths": 0.418, "birefringence_at_589_nm": 0.505, "abbe_number": 12, "onset_of_direct_absorption_at_1_per_μm_eV": 3.36, "onset_above_band_gap_eV": 0.15, "onset_of_direct_absorption_at_10_per_μm_eV": 3.69, "direct_absorption_at_589_nm_per_μm": 0, "efficiency_of_an_ideal_solar_cell_0.5_μm_thick_by_direct_absorption_percent": 2.2}, "structure": {"cell": {"a": 8.898, "b": 9.166, "c": 9.976, "alpha": 78.15, "beta": 65.03, "gamma": 77.08}, "sites": [["N", "2i", 0.2754, 0.3144, 0.4373], ["N", "2i", 0.3406, 0.3578, 0.667], ["H", "2i", 0.0926, 0.6508, 0.2135], ["H", "2i", 0.1017, 0.8253, 0.3744], ["H", "2i", 0.1465, 0.3876, 0.1556], ["H", "2i", 0.1807, 0.8606, 0.5764], ["H", "2i", 0.2666, 0.0546, 0.3909], ["H", "2i", 0.1992, 0.1154, 0.2396], ["H", "2i", 0.3082, 0.7479, 0.7636], ["H", "2i", 0.3382, 0.2549, 0.6437], ["H", "2i", 0.3888, 0.1308, 0.8526], ["H", "2i", 0.4099, 0.1109, 0.211], ["H", "2i", 0.4122, 0.5183, 0.8995], ["H", "2i", 0.4179, 0.8032, 0.2038], ["H", "2i", 0.4177, 0.2362, 0.9675], ["Pt", "1a", 0, 0, 0], ["C", "2i", 0.144, 0.5573, 0.2759], ["C", "2i", 0.1556, 0.7304, 0.4338], ["C", "2i", 0.1752, 0.4123, 0.2433], ["C", "2i", 0.1806, 0.5842, 0.3924], ["C", "2i", 0.1996, 0.7503, 0.5434], ["C", "2i", 0.2418, 0.2917, 0.3266], ["C", "2i", 0.2457, 0.4564, 0.4692], ["C", "2i", 0.2794, 0.134, 0.2905], ["C", "2i", 0.2676, 0.6246, 0.6222], ["C", "2i", 0.2848, 0.4795, 0.5873], ["C", "2i", 0.3171, 0.6372, 0.7359], ["C", "2i", 0.3753, 0.5098, 0.8112], ["C", "2i", 0.385, 0.3664, 0.7772], ["C", "2i", 0.4459, 0.2242, 0.8527], ["Cl", "2i", 0.0319, 0.2356, 0.0303], ["Cl", "2i", 0.1461, 0.0581, 0.7434], ["Cl", "2i", 0.2527, 0.8895, 0.0217]], "relaxed_in": "r²SCAN+rVV10", "starting_structure": "a measured one from the Crystallography Open Database"}, "ground_state": {"method": "r²SCAN+rVV10", "program": "dft", "energy_above_hull_meV_per_atom": 183, "magnetic_order": "none"}, "notes_on_the_results": {"notes": ["Every transition is moved up by 0.74 eV, which makes the least direct gap 3.21 eV, as in HSE06. That is also its band gap.", "The transition across r²SCAN+rVV10's least direct gap, at the zone-boundary point k = (0, 0, 0.5), is forbidden or nearly so: its Kane energy 2|p|²/m is under 0.01 eV. The first transition at that point whose mean Kane energy is 1 eV or more lies 0.91 eV higher.", "Some polarisation reaches 1 per μm at 3.21 eV, and at 3.42 eV all of them do, a spread of 0.21 eV. The first polarisation lies at 33° from b and the last nearly perpendicular to the bc plane, 64° apart. In between, the strongest absorption falls back to 0.69 per μm, at 3.34 eV.", "Up to 10 eV, the mean ε₂, smoothed by 0.1 eV, has peaks of 7.0 at 4.2 eV, 6.8 at 5.9 eV and 1.6 at 8.0 eV."]}, "run_times": {"this_property": ["HSE06 single point with band energies (65 atoms, 12 k-points, bands at 7 k-points): 52 s on 32 vCPUs (Intel Xeon).", "r²SCAN+rVV10 single point with independent-particle optics (65 atoms, 36 k-points, 280 bands, k·p interpolation between the k-points): 1.9 min on 16 vCPUs (Intel Xeon).", "r²SCAN+rVV10 single point with independent-particle optics (65 atoms, 36 k-points, 1 k-point for the optics, 91 empty bands): 72 s on 16 vCPUs (Intel Xeon).", "Together these used 78 vCPU-minutes."]}}